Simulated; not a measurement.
{"what": "The passage of one Ni atom through graphene with a divacancy whose 4 rim atoms are replaced by N.", "series": ["Metals through graphene with a divacancy whose 4 rim atoms are replaced by N (the metal changes)", "Ni through openings in graphene (the opening changes)"], "method": "Plane-wave PAW DFT in our DFT code, with a smooth cutoff about 510 eV, Gaussian smearing of 0.05 eV, a dipole correction and a search for lower electronic states at each minimum and top. Structures, and every value that names no other method, are from r²SCAN+rVV10 on a shifted 2×2 k-mesh, at its own lattice constant. The values of HSE06+rVV10, rev-vdW-DF2, RPBE are single points at those structures, and not their own minima or saddles. HSE06's rVV10 has our DFT code's own fitted damping. RPBE has no dispersion. Each value under energies includes the change that r²SCAN+rVV10 gave on a shifted 4×4 k-mesh. The periodic cell is neutral, with one guest, and the sheet free-standing, with no substrate, metal film or field. Energies are static, with no zero-point or thermal terms, and with collinear spin and no spin–orbit coupling.", "search": "The learned potential PET-MAD-S 1.6 proposed the structures: it dropped the atom on up to ten spots of each face (or of one, where they're alike) and put it at 16 random places in the sheet, all within 2.5 Å of the defect's middle. The minima and tops given here were then relaxed in r²SCAN+rVV10, with every atom free and the cell fixed, the tops by a climbing elastic band. The atom was also dropped into the widest channel in r²SCAN+rVV10 itself. The path is the lowest over all those hops, which may be joined through copies by symmetry. Hops that looked far lower than the highest weren't climbed. No path was tried on which the atom stays behind in place of one of the sheet's, so a lower route may exist.", "lab_check": "The barriers are unchecked, as we found no measured one for a metal's passage through a known opening. Against related measurements, mostly on supported sheets or bulk crystals, r²SCAN+rVV10 missed two of our marks. Taking a top under the free atom's energy plus 0.3 eV as passable, it gave 4 of 5 reported outcomes (3 of them inferred with DFT's help), but not the only one that was blocked, Au at bilayer silica. For K on graphene it gave a binding 46% (0.46 eV) stronger, and a height just over 7% lower, than those on graphite, against marks of 25% and 7%. It met our marks on 6 bond lengths in graphene's holes (1.2% off on average; 4 are EXAFS fits of N-doped carbon powders) and on adatoms' sites and magnetism (5 of 6 right, but not Co's site).", "known_errors": "The search can miss a lower path or minimum. A second one, with other random starts and twice the effort, moved 5 of 58 random cases' barriers by over 0.1 eV: one down by 0.4 eV (53%), and four up by 8 to 14%. Another learned potential led DFT to a barrier over 0.1 eV lower in 2 of 27 (by 4 to 5%), and to such a deeper minimum in 1 of 28 (by 7% of its binding). Cells about twice as large moved 10 barriers by 0.05 eV on average (1.5% of their mean, but 45% of the smallest), and their binding energies by up to 7%, though the cases that depend most on the k-mesh weren't among them. In 4 cases VASP, on the same structures, differed by up to 0.02 eV in the barrier (at most 8%) and up to 0.13 eV in the binding energy (29% of that one).", "definitions": "A minimum counts if the guest has pulled none of the sheet's atoms from its place and lies within 3.3 Å of the defect's axis, or else only where no other was found. A landing is the lowest such one that an atom dropped from that side relaxed into, which can lie within the sheet, or at which the proposed paths stopped at over 0.5 Å from the middle on that side, if the way from there has the same top. A barrier is the path's top over that landing, so it leaves out the energy to get away again afterwards. The binding energy is the free atom's and the empty sheet's, less that of the deepest minimum that counts, which needn't lie on the path. A height is over the sheet's middle plane, as that lies about the atom. The solid metal is fcc Ni.", "empty_sheet": {"cell": "C66N4", "unstrained_lattice_constant_A": 2.455, "faces_are_alike": true, "widest_straight_channel_radius_to_the_nuclei_A": 1.92, "buckling_A": 0.3, "cell_moment_muB": {"r²SCAN+rVV10": 0.0, "HSE06+rVV10": 0.0, "rev-vdW-DF2": 0.0, "RPBE": 0.0}, "work_function_of_the_upper_face_eV": 4.51, "about": "This is the lowest form that was found from starts near the plain cut. One whose atoms have hopped to other sites could be lower.", "largest_move_as_the_opening_relaxed_A": 0.17}, "free_atom_moment_muB": {"r²SCAN+rVV10": 2.0, "HSE06+rVV10": 2.0, "rev-vdW-DF2": 2.0, "RPBE": 2.0}, "outcome": "From above the atom relaxes as far as it does from below, so no barrier was found on the way in. What holds it back is the depth of its minimum. In r²SCAN+rVV10 the opening holds the atom 6.7 eV more tightly than the perfect sheet does, so getting away costs more than passing.", "energies": {"barrier_from_above_eV": {"r²SCAN+rVV10": 0.0}, "binding_energy_eV": {"r²SCAN+rVV10": 7.89, "HSE06+rVV10": 7.25, "rev-vdW-DF2": 7.8, "RPBE": 6.74}, "deepest_minimum_over_the_solid_metal_eV": {"r²SCAN+rVV10": -3.04}, "deepest_minimum_over_an_adatom_on_the_perfect_sheet_eV": {"r²SCAN+rVV10": -6.69, "HSE06+rVV10": -6.69, "rev-vdW-DF2": -6.29, "RPBE": -5.98}}, "agreement": {"binding_energy": "The 4 functionals span 1.15 eV (15% of r²SCAN+rVV10's value), and agree on the sign."}, "landing_from_above": {"height_A": 0.01, "nearest_neighbours_A": {"N": [1.87, 1.87, 1.87, 1.87]}, "guest_hirshfeld_moment_muB": 0.0, "guest_bader_charge_e": 0.98, "largest_move_of_a_sheet_atom_A": 0.18, "cell_moment_muB": {"r²SCAN+rVV10": 0.0, "HSE06+rVV10": 0.0, "rev-vdW-DF2": 0.0, "RPBE": 0.0}, "work_function_of_the_upper_face_eV": 4.21}, "structures": {"about": "Cartesian positions in Å, from r²SCAN+rVV10, of the guest and of 24 of the sheet's atoms about its way.", "cell": [[14.728, 0.0, 0.0], [-7.364, 12.755, 0.0], [0.0, 0.0, 14.0]], "empty": ["C -1.75 2.47 -0.07", "N -0.57 1.83 -0.15", "C -1.82 3.90 -0.04", "C 1.82 -3.90 0.04", "N 0.57 -1.83 0.15", "C 1.75 -2.47 0.06", "N 1.87 0.43 -0.15", "C 3.02 -0.27 -0.07", "C 0.58 2.49 -0.12", "C 1.87 1.75 -0.12", "C -0.60 4.62 -0.04", "C 0.62 3.91 -0.06", "C 2.99 -1.72 0.00", "C 4.29 0.38 -0.04", "C 3.08 2.50 -0.06", "C -4.29 -0.38 0.04", "C -3.08 -2.50 0.06", "C -3.02 0.27 0.06", "N -1.87 -0.43 0.15", "C -2.99 1.72 0.00", "C -0.62 -3.91 0.06", "C 0.60 -4.62 0.04", "C -1.87 -1.75 0.12", "C -0.58 -2.49 0.12"], "landing_from_above": ["Ni 0.00 0.00 0.02", "C -1.73 2.44 0.02", "N -0.51 1.80 0.02", "C -1.80 3.88 0.01", "C 1.80 -3.88 0.00", "N 0.51 -1.80 0.01", "C 1.73 -2.44 0.01", "N 1.81 0.46 0.02", "C 2.98 -0.28 0.02", "C 0.65 2.54 0.01", "C 1.87 1.83 0.01", "C -0.60 4.63 0.01", "C 0.64 3.93 0.00", "C 2.96 -1.71 0.02", "C 4.26 0.38 0.02", "C 3.09 2.52 0.00", "C -4.26 -0.38 0.01", "C -3.09 -2.52 -0.01", "C -2.98 0.28 0.01", "N -1.81 -0.46 0.01", "C -2.96 1.71 0.02", "C -0.64 -3.93 -0.02", "C 0.60 -4.63 -0.01", "C -1.87 -1.83 0.00", "C -0.65 -2.54 -0.01"]}, "run_times": ["relaxation with r²SCAN+rVV10 in our DFT code (2 atoms): 4 s on 8 vCPUs (AMD EPYC).", "starting structures, relaxed by the learned potential PET-MAD-S 1.6 (70 atoms): 80 s on 4 vCPUs (AMD EPYC).", "r²SCAN+rVV10 relaxations in our DFT code, with searches for lower electronic states, 8 runs (70 to 71 atoms): 98 to 230 s each on 16 vCPUs (AMD EPYC).", "a search for resting places and paths, by the learned potential PET-MAD-S 1.6 (71 atoms): 117 s on 8 vCPUs (AMD EPYC).", "single points in our DFT code, with searches for lower electronic states, by r²SCAN+rVV10, rev-vdW-DF2, RPBE, 3 runs (1 to 71 atoms): 134 to 377 s each on 16 vCPUs (AMD EPYC).", "HSE06+rVV10 single point in our DFT code, started from r²SCAN+rVV10's, with searches for lower electronic states, 3 runs (1 to 71 atoms): 33 to 43 s each on one H200.", "r²SCAN+rVV10 relaxation of the solid metal in our DFT code (1 atoms): 9 s on 8 vCPUs (AMD EPYC)."]}